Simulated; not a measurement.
{"formula": "Cs2CeHo2S6", "space_group": "C2/m", "property": "electric field gradients and quadrupole couplings", "method": {"name": "r²SCAN+rVV10", "program": "our DFT code", "known_error": "In our tests on 74 crystals, 83 quadrupole couplings of various elements lay typically 10% from the measured ones, and within 25% four times in five, though small ones can be far off."}, "notes": ["The gradients are for atoms at rest. Vzz is the tensor's principal value of largest size. A coupling is the size of eQVzz/h, for the isotope's tabulated quadrupole moment Q (Stone, IAEA, INDC(NDS)-0833, 2021). A site's number counts its element's sites in the structure's order.", "Spin–orbit coupling is left out, which can move the gradients at and beside Ce. In our tests it moved some heavy elements' by next to nothing, and Bi's in Bi₂Se₃ by over half.", "Any hyperfine field from the 4f moments of Ho is left out.", "The remaining notes are on the crystal's structure and ground state.", "Ho is calculated as trivalent, with its 4f electrons held in the core, so their moment and levels are left out. Its PAW file is pslibrary's, regenerated with an added f projector that was set by agreement with VASP.", "r²SCAN leaves the 4f electron of trivalent Ce at the Fermi level, which can make an insulator a metal. A partly filled 4f shell has several states in r²SCAN, and a calculation can end in one that is up to 0.1 eV per atom above the lowest.", "The gap in r²SCAN+rVV10 is typically 20 to 30% too narrow, by our tests."], "caution": "The crystal's structure or ground state is in some doubt; see the notes after the results.", "structure": {"cell": {"a": 6.933, "b": 12.027, "c": 8.486, "beta": 106.01}, "sites": [["Cs", "4g", 0, 0.1677, 0], ["Ce", "2c", 0, 0, 0.5], ["Ho", "4h", 0, 0.3336, 0.5], ["S", "4i", 0.2728, 0, 0.3216], ["S", "8j", 0.2263, 0.167, 0.6783]], "relaxed_in": "r²SCAN+rVV10", "starting_structure": "a calculated one from the Alexandria database"}, "values": {"sites": {"Cs": {"Vzz_1e21_V_per_m2": -13.5, "asymmetry": 0.02, "isotope": "133Cs", "quadrupole_coupling_size_MHz": 1.12, "highest_NQR_line_MHz": 0.239}, "Ce": {"Vzz_1e21_V_per_m2": 7.57, "asymmetry": 0.02}, "Ho": {"Vzz_1e21_V_per_m2": null}, "S1": {"Vzz_1e21_V_per_m2": -0.47, "asymmetry": 0.15, "Vzz_axis": "at 50° to its shortest bond (to Ce)", "isotope": "33S", "quadrupole_coupling_size_MHz": 0.791, "highest_NQR_line_MHz": 0.397}, "S2": {"Vzz_1e21_V_per_m2": -0.44, "asymmetry": 0.19, "Vzz_axis": "at 48° to its shortest bond (to Ho)", "isotope": "33S", "quadrupole_coupling_size_MHz": 0.737, "highest_NQR_line_MHz": 0.371}}}, "ground_state": {"method": "r²SCAN+rVV10", "program": "our DFT code", "energy_above_hull_meV_per_atom": 16, "magnetic_order_without_the_4f_moments_of_Ho": "none"}, "notes_on_the_results": {"notes": ["In 10²¹ V/m², Vzz comes out as +5.19 (asymmetry 0.09) at Ho. That isn't given as a value, since the 4f electrons are frozen as a round shell, which leaves out their own gradient.", "By Löwdin's projections, S1's p orbital along the axis of Vzz holds 1.57 electrons, and the two across it 1.57 each on average; S2's p orbital along the axis of Vzz holds 1.58 electrons, and the two across it 1.56 each on average. These counts move charge from anions to cations, so they compare only between sites with like neighbours, and to about 0.03 electron. In our tests an imbalance of under 0.2 electron followed the gradient poorly.", "The remaining notes are on the crystal's structure and ground state.", "Its Ce comes out tetravalent, with no moment, which is doubtful in a compound without N, O, F or Cl: in our tests Ce was trivalent in all 30 such compounds that had a gap and a measured structure, though most of their formulas ask for that. So the real crystal, if it exists, may have moments on Ce, and then a narrower gap or none, whatever the method's usual error."]}, "run_times": {"this_property": ["Our DFT code, r²SCAN+rVV10 single point with electric field gradients (11 atoms, 108 k-points): 10 s on 16 vCPUs (Intel Xeon).", "Our DFT code, r²SCAN+rVV10 single point (11 atoms, 108 k-points): 14 s on 16 vCPUs (Intel Xeon).", "Together these used 6.4 vCPU-minutes."]}}